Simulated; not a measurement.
{"property": "hyperfine couplings of a paramagnetic defect, as ESR and ENDOR would see them", "host": "α-Al₂O₃", "formula": "Al2O3", "defect": "Mg on a site of Al next to Zn on a site of Al", "symbol": "Mg_Al–Zn_Al", "charge": 1, "spin_S": "3/2", "method": "Every coupling is calculated by DFT, and not measured, in the plane-wave PAW program VASP 6.6.1 (a patched build), with the tensors as in Szász, Hornos, Marsman and Gali (Phys. Rev. B 88, 075202). Each is under its method's name: the screened hybrid HSE06; DD-PBE0, an unscreened hybrid with a share of 1/ε∞ = 0.322 of exact exchange (with ε∞ from r²SCAN in our DFT code); the meta-GGA r²SCAN; or the GGA PBEsol. With less exact exchange a trapped carrier tends to spread further. The cell has 190 sites, on r²SCAN's lattice from our DFT code, with the Γ point alone, a cutoff of 405 eV and the PAW files Al_GW, Mg_pv, O and Zn_GW. The starting structure and the spin came from an earlier search over sites, shapes and spins, in r²SCAN and HSE06 in our DFT code. HSE06 relaxed it at that spin, aiming at forces under 0.05 eV/Å. Each method was then made self-consistent at that one structure and spin, from HSE06's orbitals. The contact term includes VASP's perturbative term for the core's polarisation at O, which VASP finds with a GGA's potential in every method. It leaves out the frozen core's polarisation at Al, Mg and Zn. No zero-field splitting is given, since this method can't give one for spins on heavier atoms or on separate anions. The calculation is scalar-relativistic, with no spin–orbit coupling, and so has no g shift and no orbital term. It has no vibrations either. Nuclear spins, moments and abundances are from EasySpin's table, after Stone (IAEA INDC(NDS)-0658 and 0650). For Zn the quadrupole moment is from Stone's later table (INDC(NDS)-0833).", "lab_check": "For nuclei other than transition-metal guests' own, the method passed its check against 73 measured couplings of 45 centres: HSE06's median error in a coupling's size was 7%, with 65 within 30%. DD-PBE0's was 7%, r²SCAN's 10% and PBEsol's 19%. HSE06's median error in 16 measured quadrupole couplings' sizes was 8%, and 58 of 71 centres had the point group of their source's model. Signs weren't checked, and many of the measured values were read from abstracts or from others' tables. Another 8 measured centres have no finished calculation.", "known_error": "In tests in HSE06 on a few centres, the largest coupling of the atom with the most spin changed by up to 7% in a cell twice as large (5 centres, in SiC, AlN, Si₃N₄ and HfO₂), by up to 3% with a higher cutoff and finer grids (9 centres), and by under 1% when relaxed further (10). In the first two of those tests, weaker couplings changed by up to 11% and 6%. All of those were at the Γ point. For five more centres in smaller cells of InGaZnO₄, In₂O₃ and ZnO, three of them at a mean-value point, the higher cutoff and finer grids changed none by over 4%. In narrower gaps the spin reaches further, and the errors are larger: for Se⁺ in Si, in PBEsol, 512 sites on a mesh changed the nearest Si's coupling by about 20%, and a weaker one by over a factor of two. Each PAW file was tested on a few small radicals or free ions, against all-electron X2C in PySCF in the same functional, with the coupling's operator by our own code. Each isotope below has VASP's error in a for the worst test with s-like spin, and for the worst with pure p or d spin, whose a comes from polarisation alone, where there was such a test. Those errors are percentages of the all-electron HSE06 value, and a positive one lies on the side away from zero. With p or d spin, much of r²SCAN's and PBEsol's difference from HSE06 in a is this error in the core's treatment, so b and the atoms' spins compare the functionals more fairly. The field gradients weren't tested in that way. Quadrupole couplings of B, Zn, Ga, Ge and In may be somewhat off. Searching 61 defects again, with three times the random moves, found a lower state at 7 of their 183 stable charges (4%).", "definitions": "Couplings are for H = S·A·I, with the state's whole spin S, and include the sign of the isotope's magnetic moment. The isotropic part a is the contact term. The axial part b is half of the dipolar principal value of largest size, so an axial tensor has a + 2b along its axis and a − b across it. At g = 2, 28.0 MHz splits a line by 1 mT. Vzz is the electric field gradient's principal value of largest size, and η is |Vxx − Vyy|/|Vzz|. In the methods other than HSE06, b and Vzz are from the principal values whose axes lie nearest to HSE06's. An atom's spin is the net spin, in electrons, of all the space that is nearer to it than to any other atom, so a vacancy's is shared among its neighbours. The parts by angular momentum are those within its PAW sphere, which misses much of a diffuse orbital and can take in some of a neighbour's. Places are in Å from the defect's middle. They and the axes are in the Cartesian frame of the primitive cell below. A small v is a vacancy.", "notes": ["The a of Zn is rough here, as it leaves out the core's polarisation. VASP's term for that is 14% of it in r²SCAN and 25% of it in PBEsol.", "The quadrupole coupling of Al may be somewhat too small, through its PAW file."], "structure_in_HSE06": {"in_words": "One Mg lies on a 6-fold site of Al, with 6 O at 1.93 to 2.33 Å. One Zn lies on a 6-fold site of Al, with 6 O at 1.90 to 2.30 Å. Those two atoms are 3.41 Å apart.", "atoms_as_element_x_y_z_spin": ["Mg -1.16 0.65 -1.07 0.00", "Zn 1.16 -0.65 1.07 0.15", "O 2.91 -0.81 1.81 0.11", "O 0.36 0.94 1.82 0.02", "O 0.21 -2.16 1.82 0.17", "O -0.47 2.31 -0.34 0.01", "O -2.96 0.60 -0.35 0.02", "O -0.17 -0.89 -0.38 0.34", "O 0.25 0.69 -2.59 0.00", "O 1.86 0.60 -0.42 0.26", "O -1.97 -0.56 -2.57 0.04", "O 2.03 -2.05 -0.54 0.66", "O -2.01 2.12 -2.66 0.72"]}, "spin_on_all_atoms_by_element": {"HSE06": {"Al": -0.05, "Mg": 0.01, "O": 2.9, "Zn": 0.15}, "DD-PBE0": {"Al": -0.06, "Mg": 0.01, "O": 2.92, "Zn": 0.14}, "r²SCAN": {"Al": -0.05, "Mg": 0.0, "O": 2.87, "Zn": 0.18}, "PBEsol": {"Al": -0.01, "Mg": 0.01, "O": 2.83, "Zn": 0.18}}, "isotopes": {"⁶⁷Zn": {"I": "5/2", "γ/2π_MHz/T": 2.669, "Q_barn": 0.122, "natural_abundance_percent": 4.1, "tests_on_radicals": {"with s-like spin": {"all_electron_a_in_HSE06_MHz": 577, "VASP's_error_percent": {"HSE06": -2, "r²SCAN": -1, "PBEsol": 0}}, "VASP's_error_in_b_in_HSE06_percent": 3}}, "²⁵Mg": {"I": "5/2", "γ/2π_MHz/T": -2.608, "Q_barn": 0.199, "natural_abundance_percent": 10.0, "tests_on_radicals": {"with s-like spin": {"all_electron_a_in_HSE06_MHz": -177, "VASP's_error_percent": {"HSE06": 0, "r²SCAN": -6, "PBEsol": 0}}, "VASP's_error_in_b_in_HSE06_percent": 1}}, "¹⁷O": {"I": "5/2", "γ/2π_MHz/T": -5.774, "Q_barn": -0.0256, "natural_abundance_percent": 0.038, "tests_on_radicals": {"with s-like spin": {"all_electron_a_in_HSE06_MHz": -275, "VASP's_error_percent": {"HSE06": 3, "r²SCAN": 15, "PBEsol": 6}}, "with pure p spin": {"all_electron_a_in_HSE06_MHz": -58.8, "VASP's_error_percent": {"HSE06": 5, "r²SCAN": 69, "PBEsol": 19}}, "VASP's_error_in_b_in_HSE06_percent": 2}}, "²⁷Al": {"I": "5/2", "γ/2π_MHz/T": 11.103, "Q_barn": 0.1466, "natural_abundance_percent": 100.0, "tests_on_radicals": {"with s-like spin": {"all_electron_a_in_HSE06_MHz": 640, "VASP's_error_percent": {"HSE06": -1, "r²SCAN": -5, "PBEsol": 0}}, "with pure p spin": {"all_electron_a_in_HSE06_MHz": -118, "VASP's_error_percent": {"HSE06": 4, "r²SCAN": 11, "PBEsol": -4}}, "VASP's_error_in_b_in_HSE06_percent": 0}}}, "about_the_shells": "No symmetry was imposed on the runs. The approximate point group has those of the crystal's operations that keep the nearby atoms within 0.07 Å (0.2 Å in a flexible network, if its bonds match), and the main spins and their couplings within 15%, in HSE06 or on a mesh if one was run. Spins and tensors are averaged over it, since the supercell and its k-point often have less symmetry than the defect. Where they split like nuclei by more than that, the group found is too low. A shell is the nuclei of one element that lie about as far from the defect's middle and whose principal values match within about 5% of the largest, by symmetry or by chance. Its values are their mean, and its place, neighbours and axis are those of one of them. Only the defect's own atoms, those with the most spin and the most strongly coupled are given, and none that lies nearly as close to the defect's image in the next cell. The values are for one frozen structure, whose spin can be gathered on fewer atoms than ESR finds. A real centre that hops or tunnels between like distortions shows their average, and one on another of the host's sites may differ.", "approximate_point_group": "C1", "shells": [{"nucleus": "⁶⁷Zn", "count": 1, "role": "the defect's own", "place_Å": "1.16 -0.65 1.07", "from_the_nearest_atom_with_the_most_spin_Å": 5.62, "neighbours": "5 O at 1.90 to 2.07 Å", "spin_on_each_atom": {"HSE06": 0.146, "DD-PBE0": 0.137, "r²SCAN": 0.176, "PBEsol": 0.184}, "spin_in_its_sphere_in_HSE06": {"s": -0.026, "p": -0.03, "d": 0.201}, "isotropic_a_MHz": {"HSE06": -35.1, "DD-PBE0": -39.1, "r²SCAN": -27.8, "PBEsol": -15.9}, "axial_b_MHz": {"HSE06": -4.57, "DD-PBE0": -4.79, "r²SCAN": -3.79, "PBEsol": -3.27}, "principal_values_in_HSE06_MHz": [-44.3, -30.9, -30.3], "axis_of_b_in_HSE06": "-0.43 0.71 0.57", "quadrupole_coupling_eQVzz/h_MHz": {"HSE06": -14.1, "DD-PBE0": -15.3, "r²SCAN": -10.2, "PBEsol": -7.63}, "η_in_HSE06": 0.86}, {"nucleus": "²⁵Mg", "count": 1, "role": "the defect's own", "place_Å": "-1.16 0.65 -1.07", "from_the_nearest_atom_with_the_most_spin_Å": 2.33, "neighbours": "6 O at 1.93 to 2.33 Å", "spin_on_each_atom": {"HSE06": 0.005, "DD-PBE0": 0.005, "r²SCAN": 0.004, "PBEsol": 0.005}, "spin_in_its_sphere_in_HSE06": {"s": -0.001, "d": 0.002}, "isotropic_a_MHz": {"HSE06": 1.08, "DD-PBE0": 1.09, "r²SCAN": 0.95, "PBEsol": 0.68}, "axial_b_MHz": {"HSE06": -0.24, "DD-PBE0": -0.26, "r²SCAN": -0.21, "PBEsol": -0.2}, "principal_values_in_HSE06_MHz": [1.34, 1.31, 0.59], "axis_of_b_in_HSE06": "-0.45 0.71 -0.54", "quadrupole_coupling_eQVzz/h_MHz": {"HSE06": 12.3, "DD-PBE0": 12.7, "r²SCAN": 11.4, "PBEsol": 10.1}, "η_in_HSE06": 0.11}, {"nucleus": "¹⁷O", "count": 1, "role": "the one with the most spin in HSE06", "place_Å": "-2.01 2.12 -2.66", "neighbours": "3 Al at 1.87 to 2.06 Å and 1 Mg at 2.33 Å", "spin_on_each_atom": {"HSE06": 0.719, "DD-PBE0": 0.774, "r²SCAN": 0.594, "PBEsol": 0.471}, "spin_in_its_sphere_in_HSE06": {"s": 0.011, "p": 0.592}, "isotropic_a_MHz": {"HSE06": -16.6, "DD-PBE0": -18.8, "r²SCAN": -26.1, "PBEsol": -7.63}, "core's_part_of_a_in_HSE06_MHz": 31.3, "axial_b_MHz": {"HSE06": -37.3, "DD-PBE0": -40.0, "r²SCAN": -31.2, "PBEsol": -24.1}, "principal_values_in_HSE06_MHz": [-91.2, 20.8, 20.7], "axis_of_b_in_HSE06": "-0.16 -0.57 0.81", "quadrupole_coupling_eQVzz/h_MHz": {"HSE06": -12.3, "DD-PBE0": -13.4, "r²SCAN": -9.63, "PBEsol": -6.84}, "η_in_HSE06": 0.21}, {"nucleus": "¹⁷O", "count": 1, "place_Å": "2.03 -2.05 -0.54", "from_the_nearest_atom_with_the_most_spin_Å": 6.18, "neighbours": "3 Al at 1.88 to 2.05 Å", "spin_on_each_atom": {"HSE06": 0.659, "DD-PBE0": 0.712, "r²SCAN": 0.546, "PBEsol": 0.463}, "spin_in_its_sphere_in_HSE06": {"s": 0.01, "p": 0.557}, "isotropic_a_MHz": {"HSE06": -13.7, "DD-PBE0": -15.6, "r²SCAN": -23.4, "PBEsol": -6.77}, "core's_part_of_a_in_HSE06_MHz": 29.8, "axial_b_MHz": {"HSE06": -35.4, "DD-PBE0": -38.0, "r²SCAN": -29.6, "PBEsol": -24.3}, "principal_values_in_HSE06_MHz": [-84.4, 21.8, 21.7], "axis_of_b_in_HSE06": "-0.60 0.35 0.72", "quadrupole_coupling_eQVzz/h_MHz": {"HSE06": -11.5, "DD-PBE0": -12.6, "r²SCAN": -9.06, "PBEsol": -7.12}, "η_in_HSE06": 0.24}, {"nucleus": "¹⁷O", "count": 1, "place_Å": "-0.17 -0.89 -0.38", "from_the_nearest_atom_with_the_most_spin_Å": 4.2, "neighbours": "2 Al at 1.85 to 1.93 Å, 1 Mg at 1.95 Å and 1 Zn at 1.98 Å", "spin_on_each_atom": {"HSE06": 0.341, "DD-PBE0": 0.364, "r²SCAN": 0.301, "PBEsol": 0.285}, "spin_in_its_sphere_in_HSE06": {"s": 0.007, "p": 0.296}, "isotropic_a_MHz": {"HSE06": -12.8, "DD-PBE0": -14.6, "r²SCAN": -16.2, "PBEsol": -7.85}, "core's_part_of_a_in_HSE06_MHz": 16.0, "axial_b_MHz": {"HSE06": -16.7, "DD-PBE0": -18.3, "r²SCAN": -14.1, "PBEsol": -12.3}, "principal_values_in_HSE06_MHz": [-46.2, 6.42, 1.26], "axis_of_b_in_HSE06": "0.68 0.16 0.72", "quadrupole_coupling_eQVzz/h_MHz": {"HSE06": -6.37, "DD-PBE0": -6.97, "r²SCAN": -5.37, "PBEsol": -4.81}, "η_in_HSE06": 0.63}, {"nucleus": "¹⁷O", "count": 1, "place_Å": "1.86 0.60 -0.42", "from_the_nearest_atom_with_the_most_spin_Å": 4.72, "neighbours": "3 Al at 1.88 to 1.99 Å and 1 Zn at 2.07 Å", "spin_on_each_atom": {"HSE06": 0.256, "DD-PBE0": 0.262, "r²SCAN": 0.234, "PBEsol": 0.222}, "spin_in_its_sphere_in_HSE06": {"s": 0.006, "p": 0.224}, "isotropic_a_MHz": {"HSE06": -10.6, "DD-PBE0": -12.1, "r²SCAN": -13.0, "PBEsol": -6.49}, "core's_part_of_a_in_HSE06_MHz": 12.1, "axial_b_MHz": {"HSE06": -14.3, "DD-PBE0": -14.8, "r²SCAN": -12.9, "PBEsol": -11.7}, "principal_values_in_HSE06_MHz": [-39.2, 3.87, 3.57], "axis_of_b_in_HSE06": "0.15 0.70 -0.69", "quadrupole_coupling_eQVzz/h_MHz": {"HSE06": -4.65, "DD-PBE0": -4.87, "r²SCAN": -4.01, "PBEsol": -3.69}, "η_in_HSE06": 0.69}, {"nucleus": "¹⁷O", "count": 1, "place_Å": "0.21 -2.16 1.82", "from_the_nearest_atom_with_the_most_spin_Å": 6.58, "neighbours": "3 Al at 1.84 to 1.96 Å and 1 Zn at 1.93 Å", "spin_on_each_atom": {"HSE06": 0.173, "DD-PBE0": 0.171, "r²SCAN": 0.165, "PBEsol": 0.153}, "spin_in_its_sphere_in_HSE06": {"s": 0.005, "p": 0.154}, "isotropic_a_MHz": {"HSE06": -8.81, "DD-PBE0": -9.87, "r²SCAN": -10.4, "PBEsol": -5.5}, "core's_part_of_a_in_HSE06_MHz": 8.28, "axial_b_MHz": {"HSE06": -9.84, "DD-PBE0": -9.84, "r²SCAN": -9.33, "PBEsol": -8.31}, "principal_values_in_HSE06_MHz": [-28.5, 1.27, 0.79], "axis_of_b_in_HSE06": "0.55 0.77 -0.32", "quadrupole_coupling_eQVzz/h_MHz": {"HSE06": -4.73, "DD-PBE0": -4.75, "r²SCAN": -4.43, "PBEsol": -4.13}, "η_in_HSE06": 0.62}, {"nucleus": "²⁷Al", "count": 1, "place_Å": "1.10 -3.53 -1.25", "from_the_nearest_atom_with_the_most_spin_Å": 6.6, "neighbours": "6 O at 1.83 to 1.99 Å", "spin_on_each_atom": {"HSE06": -0.008, "DD-PBE0": -0.008, "r²SCAN": -0.006, "PBEsol": -0.004}, "spin_in_its_sphere_in_HSE06": {"s": -0.003, "p": -0.004, "d": -0.001}, "isotropic_a_MHz": {"HSE06": -8.08, "DD-PBE0": -8.46, "r²SCAN": -6.86, "PBEsol": -5.73}, "axial_b_MHz": {"HSE06": 0.38, "DD-PBE0": 0.41, "r²SCAN": 0.29, "PBEsol": 0.25}, "principal_values_in_HSE06_MHz": [-8.6, -8.33, -7.31], "axis_of_b_in_HSE06": "0.22 0.84 0.49", "quadrupole_coupling_eQVzz/h_MHz": {"HSE06": -2.6, "DD-PBE0": -2.7, "r²SCAN": -2.45, "PBEsol": -2.58}, "η_in_HSE06": 0.13}], "agreement_between_methods": {"about": "Each is against HSE06. The overlap is 1 − Σ|s − s′|/Σ(|s| + |s′|) over all atoms, and is 1 where their spins are the same. The counts and the mean are over the shells above that have a principal value of 5 MHz or more in HSE06, and the mean is of the changes' sizes, in the principal value whose axis lies nearest to that of HSE06's largest.", "DD-PBE0": {"overlap_of_the_atoms'_spins": 0.96, "shells_with_the_same_sign_of_a": "7 of 7", "same_strongest_shell": true, "mean_change_in_the_largest_principal_value_percent": 7}, "r²SCAN": {"overlap_of_the_atoms'_spins": 0.9, "shells_with_the_same_sign_of_a": "7 of 7", "same_strongest_shell": true, "mean_change_in_the_largest_principal_value_percent": 7}, "PBEsol": {"overlap_of_the_atoms'_spins": 0.82, "shells_with_the_same_sign_of_a": "7 of 7", "same_strongest_shell": true, "mean_change_in_the_largest_principal_value_percent": 33}}, "host_crystal": {"space_group": "R-3c", "primitive_cell_Å": ["-4.7596 0.0000 0.0000", "2.3798 -4.1219 0.0000", "-2.3798 1.3740 4.3321"], "supercell_matrix": [[-2, -3, -1], [0, 2, -1], [3, 0, -1]], "nearest_image_Å": 12.7}, "run_times": ["a rough start in PBEsol or PBEsol+U, an HSE06 relaxation, and the couplings in HSE06 and then in the three other methods, in VASP (190 atoms): 6,387 s on 16 vCPUs (AMD EPYC)."]}